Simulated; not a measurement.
{"formula": "Ce4CO3", "space_group": "R-3m", "property": "electric field gradients and quadrupole couplings", "method": {"name": "r²SCAN", "program": "dft", "known_error": "In our tests on 74 crystals, none a known magnet or with a U, 83 quadrupole couplings lay typically 10% from the measured ones, but small ones can be far off, and in four salts with nearly degenerate d orbitals Fe's Mössbauer splittings were mostly 1.6 to 3 times too large."}, "notes": ["The gradients are for atoms at rest. Vzz is the tensor's principal value of largest size. A coupling is the size of eQVzz/h, for the isotope's tabulated quadrupole moment Q (Stone, IAEA, INDC(NDS)-0833, 2021). A site's number counts its element's sites in the structure's order.", "Spin–orbit coupling is left out, which can move the gradients at and beside Ce. In our tests it moved some heavy elements' by next to nothing, and Bi's in Bi₂Se₃ by over half.", "The gradients are those of the magnetic state, whose order, uneven filling of the orbitals or slight distortion can give a site a gradient or an asymmetry that the structure's symmetry forbids. Where it makes a site's atoms differ, the largest is given. An NQR line leaves out the hyperfine field of that order, which would split it.", "The remaining notes are on the crystal's structure and ground state.", "r²SCAN leaves the 4f electron of trivalent Ce at the Fermi level, which can make an insulator a metal. A partly filled 4f shell has several states in r²SCAN, and a calculation can end in one that is up to 0.1 eV per atom above the lowest.", "Without a U, r²SCAN can turn an insulating oxide or halide with moments into a metal.", "r²SCAN can give a metal moments that are too large, or that the real one lacks, and can choose the wrong order."], "caution": "Some of these results are doubtful; see the notes after them.", "values": {"sites": {"Ce1": {"Vzz_1e21_V_per_m2": null}, "Ce2": {"Vzz_1e21_V_per_m2": null}, "C": {"Vzz_1e21_V_per_m2": 0.08, "asymmetry": 0.39}, "O1": {"Vzz_1e21_V_per_m2": -0.09, "asymmetry": 0.36, "Vzz_axis": "at 47° to its shortest bond (to Ce)", "isotope": "17O", "quadrupole_coupling_size_MHz": 0.053, "highest_NQR_line_MHz": 0.016}, "O2": {"Vzz_1e21_V_per_m2": -0.22, "asymmetry": 0.31, "Vzz_axis": "at 53° to its shortest bond (to Ce)", "isotope": "17O", "quadrupole_coupling_size_MHz": 0.134, "highest_NQR_line_MHz": 0.04}}}, "structure": {"cell": {"a": 3.602, "c": 34.914}, "sites": [["Ce", "6c", 0, 0, 0.1255], ["Ce", "6c", 0, 0, 0.375], ["C", "3a", 0, 0, 0], ["O", "3b", 0, 0, 0.5], ["O", "6c", 0, 0, 0.2467]], "relaxed_in": "r²SCAN", "starting_structure": "a calculated one from the Alexandria database"}, "ground_state": {"method": "r²SCAN", "program": "dft", "energy_above_hull_meV_per_atom": 37, "magnetic_order": "antiferromagnetic"}, "notes_on_the_results": {"notes": ["In 10²¹ V/m², Vzz comes out as +3.52 (asymmetry 0.24) at Ce1 and +1.99 (asymmetry 0.50) at Ce2. That isn't given as a value, since the f shell may be partly filled, and this calculation can't be relied on for which of its orbitals are filled.", "At O1, a coarser mesh of k-points changes the gradient by 10%.", "By Löwdin's projections, O1's p orbital along the axis of Vzz holds 1.62 electrons, and the two across it 1.62 each on average; O2's p orbital along the axis of Vzz holds 1.63 electrons, and the two across it 1.62 each on average. These counts move charge from anions to cations, so they compare only between sites with like neighbours, and to about 0.03 electron. In our tests an imbalance of under 0.2 electron followed the gradient poorly.", "At C, a coarser mesh of k-points may change the gradient by up to a quarter, or by 0.04 × 10²¹ V/m² where it is small."]}, "run_times": {"this_property": ["r²SCAN single point with electric field gradients, 2 runs (16 atoms, spin-polarised): 2.2 min (360 k-points) and 9.8 min (800 k-points) on 16 vCPUs.", "r²SCAN single point (16 atoms, 392 k-points, spin-polarised): 3.0 min on 16 vCPUs (Intel Xeon).", "Together these used 4.0 vCPU-hours."]}}